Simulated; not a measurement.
{"formula": "CrSbSe4", "space_group": "C2/m", "property": "Bader charges", "method": {"name": "r²SCAN+rVV10, with Bader's analysis of the density", "program": "our DFT code", "known_error": "In our tests on over 100 crystals, our DFT code's and VASP's mean charges of an element differed by 0.01 e in the median, and by about 0.3 e at most, in perchlorates, where our DFT code's match a calculation with all the electrons."}, "notes": ["A Bader charge is not an oxidation state: in a salt it's usually smaller, and in an alloy it also counts how the atoms share the space.", "Our own script averages the atoms' charges, and gives any maximum of the density on a bond between two like atoms of a non-metal or metalloid to those atoms.", "Electrons between the atoms, as in an electride, count as an atom's unless the density has a maximum there.", "The values leave out spin–orbit coupling.", "The remaining notes are on the crystal's structure and ground state.", "Without a U, r²SCAN+rVV10 can turn an insulating sulfide or selenide with moments into a metal, as r²SCAN did GaV₄S₈ in our tests, though most such metals had no gap in HSE06 either.", "r²SCAN+rVV10 can give a metal moments that are too large, or that the real one lacks, and can choose the wrong order."], "caution": "The crystal's structure or ground state is in some doubt; see the notes after the results.", "structure": {"cell": {"a": 12.101, "b": 3.723, "c": 6.45, "beta": 99.22}, "sites": [["Cr", "2a", 0, 0, 0], ["Sb", "2d", 0, 0.5, 0.5], ["Se", "4i", 0.1285, 0, 0.3509], ["Se", "4i", 0.3808, 0, 0.1168]], "relaxed_in": "r²SCAN+rVV10", "starting_structure": "a calculated one from the Alexandria database"}, "values": {"mean_charges_e": {"Cr": 1.25, "Sb": 1.23, "Se": -0.62}, "mean_basin_volumes_Å3": {"Cr": 10.6, "Sb": 18.0, "Se": 28.7}}, "ground_state": {"method": "r²SCAN+rVV10", "program": "our DFT code", "energy_above_hull_meV_per_atom": 18, "magnetic_order": "antiferromagnetic", "kind_of_order_is_decided_in_this_method": false}, "notes_on_the_results": {"notes": ["The remaining notes are on the crystal's structure and ground state.", "The magnetic order is undecided, since the lowest states are too close to rank with confidence."]}, "run_times": {"this_property": ["Our DFT code, r²SCAN+rVV10 single point with Bader charges (24 atoms, 160 k-points, spin-polarised): 1.7 min on 16 vCPUs (AMD EPYC)."]}}